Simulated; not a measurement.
{"formula": "Fe2Ni8Ge", "space_group": "C2/m", "property": "magnetic ground state among collinear orders", "method": {"name": "r²SCAN", "program": "dft", "known_error": "On metals of V to Ni other than oxides and halides in our tests, it told rightly whether a magnet has a net moment or is an antiferromagnet in 82 of 96, made strong magnets' net moments 14% too large on average, and gave moments to 13 of 22 that have no magnetic order. Its competing phases and elements may have used any of our builds. Put on one zero, their energies agreed within 0.13 meV per atom in nine of ten, but about one magnetic run in fifty ended in another state."}, "notes": ["The moments are spins alone, and a site's is that within a sphere whose radius is about 0.4 of its atom's shortest bond.", "A label such as Ni1 counts that element's sites, in the structure's order.", "Moments that are too large can reverse the polarisation's sign, as they do in iron.", "r²SCAN puts the magnetic metals Cr, Fe and Co too low in energy beside many of their compounds, so one that has been made can seem unstable, most of all where that element is among its competing phases.", "In our tests r²SCAN made most magnetic metals' net moments too large, a few by over half. A weak moment can be several times too large, and even a large one may not be real."], "caution": "Some of these results are doubtful; see the notes after them.", "values": {"magnetic_order": "ferromagnetic", "kind_of_order_is_decided_in_this_method": true, "net_moment_μB_per_formula_unit": 10.44, "magnetisation_T": 1.01, "site_moments_μB": {"Fe": 3.08, "Ni1": 0.7, "Ni2": 0.66, "Ni3": 0.59, "Ni4": 0.53}, "spin_polarisation_at_fermi_level_percent": -49, "list_of_orders": [{"order": "parallel spins", "energy_meV_per_magnetic_atom": 0}, {"order": "spins opposed in none of the Fe–Fe pairs at 2.60 Å, none at 4.22 Å and half at 5.50 Å", "energy_meV_per_magnetic_atom": 5.4}, {"order": "spins opposed in none of the Fe–Fe pairs at 2.60 Å, none at 4.22 Å and all at 5.50 Å", "energy_meV_per_magnetic_atom": 10.1}, {"order": "spins opposed in none of the Fe–Fe pairs at 2.60 Å, all at 4.22 Å and none at 5.50 Å", "energy_meV_per_magnetic_atom": 25}, {"order": "spins opposed in all of the Fe–Fe pairs at 2.60 Å, none at 4.22 Å and none at 5.50 Å", "energy_meV_per_magnetic_atom": 47}]}, "structure": {"cell": {"a": 12.671, "b": 3.552, "c": 5.571, "beta": 105.36}, "sites": [["Fe", "4i", 0.275, 0, 0.354], ["Ni", "4i", 0.0922, 0, 0.4554], ["Ni", "4i", 0.1809, 0, 0.9102], ["Ni", "4i", 0.3599, 0, 0.8129], ["Ni", "4i", 0.4549, 0, 0.276], ["Ge", "2a", 0, 0, 0]], "relaxed_in": "r²SCAN", "starting_structure": "a calculated one from the Alexandria database"}, "ground_state": {"method": "r²SCAN", "program": "dft", "energy_above_hull_meV_per_atom": 60}, "notes_on_the_results": {"notes": ["By their coarse meshes of k-points, the list's energies can be several meV off.", "The polarisation is averaged over about 0.1 eV, and is negative since it favours the minority spin.", "This is the lowest state found from 15 collinear starts. The list's distances and energies, per Fe or Ni atom, are from rougher runs with fewer k-points, on the structure relaxed from parallel spins. With the two compared states relaxed and with the full k-points, the best other state of short period (spins opposed in none of the pairs at 2.60 Å, none at 4.22 Å and all at 5.50 Å) lies 9.9 meV per Fe or Ni atom higher. An order that turns over less often, as with two layers up and two down, or unevenly, as with one spin in four, lies closer to parallel spins, at +5.4 meV per Fe or Ni atom with the full k-points, but isn't counted as the best other state. The list leaves out further states, from +33 up."]}}